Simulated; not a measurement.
{"property": "local vibrational modes of a defect", "host": "germanium", "formula": "Ge", "defect": "O on a site of Ge", "symbol": "O_Ge", "charge": "0", "space_group_of_the_host": "Fd-3m", "series": ["Local modes of an atom on a site of Ge in germanium", "Local modes of O_Ge in germanium, by charge", "Local modes of O_Ge(0) across hosts"], "method": "Every value is calculated by DFT, and not measured, in the plane-wave PAW program VASP 6.6.1, and is in the meta-GGA r²SCAN unless it's under another method's name. The cell has 64 sites, on the measured lattice (at 298 K, doi:10.1107/S0021889875010965), with a shifted 2×2×2 k-mesh, a cutoff of 500 eV and the PAW files Ge_d and O_GW_new. Each run began with a rough one in PBEsol. The form and spin that it starts from were the lowest at this charge in HSE06, in a search of many sites, shapes and spins in our DFT code, in which this charge is stable for some Fermi levels. That leaves out states whose carrier spreads into the host's bands. Such a search misses a lower form in about 4% of cases. r²SCAN relaxed that start, and moved the light atom (O#1) by ±0.02 Å along three axes. The other force constants began as the perfect supercell's in r²SCAN, with guessed springs for new bonds. Those that a local mode needs were then calculated, by further moves along it, until at least 95% of it lay along calculated moves. That analysis is by our own code. To compare methods, r²SCAN, the screened hybrid HSE06 and the GGAs PBEsol and RPBE were each set to relax the defect in a cell of 64 sites with one k-point, and to move it there along the highest of those modes, up to three (only the highest of a degenerate set), allowing for a small change in their shape. All keep that one lattice. Each method's own would change its values. There is no dispersion term, spin–orbit coupling, temperature or zero-point expansion of the lattice.", "lab_check": "For modes of heavier atoms, r²SCAN passed a check against 45 measured lines in semiconductors, with none in an oxide. It found no mode for one. Its harmonic values of the rest were 2.0% off on average and 9% at worst, and its changes between defects in one host were 8% off, with the right sign in 269 of the 270 that were over 3%. HSE06 was about 2% off, and PBEsol and RPBE 3 to 4% too low. Over both H and heavier atoms, 45 isotope shifts were 4.6% off. Most of the measured lines were read in abstracts, reviews and tables, and no mode in a gap of the host's bands was among them.", "known_error": "No larger cell was tried in this host. In silicon, a cell of this size with this k-mesh mostly gave wavenumbers up to 3% lower than one of 216 sites, and another structure for H beside Pt or Ag. Harder PAW files at 950 eV changed 115 defects' modes by 0.5% on average and 7% at most. Moving every atom changed three defects' by at most 0.2%. A mode near a band's edge can count as local in one cell and not in another, and one can be missed if it's weakly localised, above all in a gap, or if it lies mostly on a displaced neighbour. Under 1,000 cm⁻¹ HSE06's values, which come from its forces, are now and then rough. ", "definitions": "A local mode here lies outside the perfect crystal's phonon bands (over 1% above their top, or in a gap and 2.5% clear of them), and has at least 30% of its kinetic energy on the light atoms and their neighbours. The defect's other atoms may have modes of their own, which are given apart, and only where they were calculated and lie over 2% above the bands. The point group is that of the atoms within about 3 Å of the defect, to 0.05 Å. Modes that it makes degenerate are given as one, at their mean, since the cell's shape and its k-points can split them, and can lower the point group too. Wavenumbers are harmonic unless they're called anharmonic, and are for each element's commonest isotope. Whether a mode shows in infrared absorption or Raman scattering isn't calculated. A light atom's force constants and own wavenumbers are with every other atom held, along its three principal axes, and aren't lines of a spectrum. Its quartiles are those of the wavenumbers among which its kinetic energy along that axis is shared once all atoms move. Inside the host's bands these are rough, since they rest mostly on the perfect crystal's force constants, and are no sharp lines. A small v is a vacancy.", "notes": ["In r²SCAN an empty level lies only 0.20 eV above a filled one of the same spin, which can soften its modes too much."], "structure_in_r²SCAN": {"shape": "One O lies 0.99 Å from a 4-fold site of Ge, with 2 Ge at 1.84 Å.", "point_group": "C2v", "atoms_Å": {"O#1": "0.000 0.000 0.000", "Ge#2": "-1.236 -0.596 1.232", "Ge#3": "1.232 -0.596 -1.236"}, "largest_force_left_eV/Å": 0.004}, "electrons_in_r²SCAN": {"net_spin_μB": 0, "least_gap_within_one_spin_at_the_k_point_eV": 0.2, "energies_of_other_net_spins_above_it_unrelaxed_with_64_sites_and_one_k_point_eV": {"2 μB": 0.6}}, "top_of_the_host's_phonon_bands_in_r²SCAN": "297 cm⁻¹, from the force constants of a perfect cell of 216 sites.", "local_modes": [{"r²SCAN_wavenumber_cm⁻¹": 628, "degeneracy": 1, "lies": "112% above the host's phonon bands", "motion": "O#1 moves to and fro between Ge#2 and Ge#3, lengthening one distance as it shortens the other: an asymmetric stretch.", "shares_of_its_kinetic_energy": {"O#1": 0.9, "Ge#2": 0.05, "Ge#3": 0.05}, "moves_for_a_longest_of_1": {"O#1": "-0.71 0.00 0.71", "Ge#2": "0.07 0.04 -0.07", "Ge#3": "0.07 -0.04 -0.07"}, "changes_of_bonds_with_those_moves": {"O#1–Ge#2": -1.05, "O#1–Ge#3": 1.05}, "direction_of_O#1's_move": "0° from a ⟨110⟩ direction", "isotopes_in_r²SCAN": [{"change": "¹⁸O in place of ¹⁶O at O#1", "wavenumber_cm⁻¹": 596, "shift_cm⁻¹": -32.4}], "by_method_with_64_sites_and_one_k_point_cm⁻¹": {"r²SCAN": 606, "HSE06": 617, "PBEsol": 522, "RPBE": 509}, "methods'_range_as_%_of_their_mean": 19.0}, {"r²SCAN_wavenumber_cm⁻¹": 312, "degeneracy": 1, "lies": "5% above the host's phonon bands", "shares_of_its_kinetic_energy": {"O#1": 0.36, "Ge#2": 0.28, "Ge#3": 0.28}, "moves_for_a_longest_of_1": {"O#1": "0.01 1.00 0.01", "Ge#2": "-0.25 -0.20 0.25", "Ge#3": "0.25 -0.20 -0.25"}, "changes_of_bonds_with_those_moves": {"O#1–Ge#2": 0.72, "O#1–Ge#3": 0.72}, "direction_of_O#1's_move": "0° from a ⟨100⟩ direction", "isotopes_in_r²SCAN": [{"change": "¹⁸O in place of ¹⁶O at O#1", "wavenumber_cm⁻¹": 306, "shift_cm⁻¹": -6.0}], "note": "In a cell of 64 sites with one k-point it changed its shape, or by over 6%, so its value is less sure, and the methods aren't compared on it."}], "light_atoms_in_r²SCAN": [{"atom": "O#1", "neighbours_Å": {"Ge#2": 1.844, "Ge#3": 1.844}, "angle_between_them_°": 142, "principal_axes": [{"axis": "-0.71 0.00 0.71", "force_constant_eV/Å²": 21.1, "own_wavenumber_cm⁻¹": 599, "quartiles_cm⁻¹": [630, 630, 630]}, {"axis": "0.01 1.00 0.01", "force_constant_eV/Å²": 3.38, "own_wavenumber_cm⁻¹": 240, "quartiles_cm⁻¹": [170, 230, 310]}, {"axis": "-0.71 0.01 -0.71", "force_constant_eV/Å²": 0.82, "own_wavenumber_cm⁻¹": 118, "quartiles_cm⁻¹": [70, 110, 130]}]}], "bonds_by_method_with_64_sites_and_one_k_point_Å": {"mean from O#1 to Ge#2 and Ge#3": {"r²SCAN": 1.854, "HSE06": 1.844, "PBEsol": 1.886, "RPBE": 1.901}}, "host_crystal": {"primitive_cell_Å": ["0.0000 2.8289 -2.8289", "-2.8285 -2.8288 0.0000", "0.0000 2.8289 2.8289"], "supercell_matrices": {"64 sites": [[2, 4, 2], [2, 0, 2], [2, 0, -2]]}}, "run_times": ["r²SCAN relaxation, force constants and local modes, in VASP, in the small cell, on a 2×2×2 k-mesh (64 atoms): 4,788 s on 32 vCPUs (Intel Xeon).", "r²SCAN relaxation and displacements, in VASP, in the small cell (64 atoms): 1,423 s on 16 vCPUs (AMD EPYC).", "HSE06 relaxation and displacements, in VASP, in the small cell (64 atoms): 3,226 s on 32 vCPUs (Intel Xeon).", "PBEsol relaxation and displacements, in VASP, in the small cell (64 atoms): 1,217 s on 16 vCPUs (AMD EPYC).", "RPBE relaxation and displacements, in VASP, in the small cell (64 atoms): 848 s on 16 vCPUs (Intel Xeon).", "r²SCAN single point at another spin, in VASP, in the small cell (64 atoms): 145 s on 32 vCPUs (Intel Xeon)."]}